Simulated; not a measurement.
{"formula": "Pd2PtBi", "space_group": "P4/mmm", "property": "plasma frequency and Fermi velocity", "method": {"name": "r²SCAN", "program": "The DFT code and BoltzTraP2 26.3.1", "known_error": "In our tests on 28 metals, its plasma frequencies missed the measured ones by 13% in the median and were mostly too high, most of all in the magnets Fe and FeSn, at 1.7 and 2.6 times the measured."}, "notes": ["BoltzTraP2 interpolated the bands from 270 irreducible k-points. The sums over the Fermi surface are at 300 K, without spin–orbit coupling. The plasma frequency is Drude's, unscreened. All electrons are taken to have one mean free path λ, which isn't calculated. Correlations that make electrons heavier are left out."], "values": {"plasma_frequency_eV": 4.63, "rms_fermi_velocity_1e5_m_per_s": 3.99, "resistivity_times_mean_free_path_1e-16_ohm_m2": 10.7, "lowest_plasma_frequency_eV": 4.14, "highest_plasma_frequency_eV": 4.85, "resistivity_times_mean_free_path_along_best_axis_1e-16_ohm_m2": 10.3, "resistivity_times_mean_free_path_along_worst_axis_1e-16_ohm_m2": 11.7}, "structure": {"cell": {"a": 4.118, "c": 4.1}, "sites": [["Pd", "2e", 0, 0.5, 0.5], ["Pt", "1a", 0, 0, 0], ["Bi", "1c", 0.5, 0.5, 0]], "relaxed_in": "r²SCAN", "starting_structure": "a calculated one from the Alexandria database"}, "ground_state": {"method": "r²SCAN", "program": "dft", "energy_above_hull_meV_per_atom": 67, "magnetic_order": "none"}, "notes_on_the_results": {"notes": ["The plasma frequency is 4.85 eV in the ab plane and 4.14 along c, with a root mean square of 4.63. On their own k-mesh, these sums have 0.89 states per eV and atom at the Fermi level.", "The resistivity times λ is 10.3 × 10⁻¹⁶ Ω m² in the ab plane and 11.7 along c, with a harmonic mean of 10.7."]}, "run_times": {"this_property": ["r²SCAN single point with band energies, 3 runs (4 atoms, 600 k-points): from 6 s (bands at 112 k-points) to 16 s (bands at 320 k-points) on 4 vCPUs, summing to 30 s.", "BoltzTraP2, band interpolation and Boltzmann transport, 2 runs (4 atoms, 4 bands): 11 s (112 irreducible k-points) and 11 s (270 irreducible k-points) on 4 vCPUs (Intel Xeon).", "Together these used 3.5 vCPU-minutes."]}}